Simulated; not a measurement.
{"formula": "Rb2CeSc2Se6", "space_group": "C2/m", "property": "Bader charges", "method": {"name": "r²SCAN+rVV10, with Bader's analysis of the density", "program": "our DFT code", "known_error": "In our tests on over 100 crystals, our DFT code's and VASP's mean charges of an element differed by 0.01 e in the median, and by about 0.3 e at most, in perchlorates, where our DFT code's match a calculation with all the electrons."}, "notes": ["A Bader charge is not an oxidation state: in a salt it's usually smaller, and in an alloy it also counts how the atoms share the space.", "Our own script averages the atoms' charges, and gives any maximum of the density on a bond between two like atoms of a non-metal or metalloid to those atoms.", "The remaining notes are on the crystal's structure and ground state.", "r²SCAN leaves the 4f electron of trivalent Ce at the Fermi level, which can make an insulator a metal. A partly filled 4f shell has several states in r²SCAN, and a calculation can end in one that is up to 0.1 eV per atom above the lowest."], "caution": "The crystal's structure or ground state is in some doubt; see the notes after the results.", "structure": {"cell": {"a": 6.919, "b": 12.068, "c": 8.357, "beta": 105.78}, "sites": [["Rb", "4g", 0, 0.1641, 0], ["Ce", "2c", 0, 0, 0.5], ["Sc", "4h", 0, 0.333, 0.5], ["Se", "4i", 0.2856, 0, 0.311], ["Se", "8j", 0.2346, 0.1724, 0.6884]], "relaxed_in": "r²SCAN+rVV10", "starting_structure": "a calculated one from the Alexandria database"}, "values": {"mean_charges_e": {"Rb": 0.81, "Ce": 1.85, "Sc": 1.82, "Se": -1.18}, "mean_basin_volumes_Å3": {"Rb": 28.9, "Ce": 19.2, "Sc": 10.9, "Se": 37.3}}, "ground_state": {"method": "r²SCAN+rVV10", "program": "our DFT code", "energy_above_hull_meV_per_atom": 21, "magnetic_order": "none"}, "notes_on_the_results": {"notes": ["The basins leave out 4% of the cell, where the density is under 0.001 electrons per bohr³.", "The remaining notes are on the crystal's structure and ground state.", "At its size, the gap in r²SCAN+rVV10 is typically 20 to 40% too narrow, by our tests, and can be under half the real one.", "Its Ce comes out tetravalent, with no moment, which is doubtful in a compound without N, O, F or Cl: in our tests Ce was trivalent in all 30 such compounds that had a gap and a measured structure, though most of their formulas ask for that. So the real crystal, if it exists, may have moments on Ce, and then a narrower gap or none, whatever the method's usual error."]}, "run_times": {"this_property": ["Our DFT code, r²SCAN+rVV10 single point with Bader charges (11 atoms, 108 k-points): 11 s on 16 vCPUs (AMD EPYC)."]}}